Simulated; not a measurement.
{"formula": "V2Te", "space_group": "P4/nmm", "property": "magnetic moments under pressure", "method": {"name": "r²SCAN+rVV10, from cells of slightly less and more volume with the shape and atoms relaxed, at 0 K", "program": "dft", "known_error": "In our tests of r²SCAN on three strongly magnetic metals, the net moment's fall with pressure was within 12% of the measured one in two of them, but three times too small in YFe₂, and in 29 crystals whose d ln m/d ln V was 1 or more, another meta-GGA found no magnetic order in half, and typically differed by a factor of two in the rest."}, "notes": ["Its molecules, chains or layers are only weakly bound to one another, so the modulus, and any slope per GPa, is rough.", "The values leave out spin–orbit coupling.", "The remaining notes are on the crystal's structure and ground state.", "r²SCAN+rVV10 can give a metal moments that are too large, or that the real one lacks, and can choose the wrong order."], "caution": "The crystal's structure or ground state is in some doubt; see the notes after the results.", "structure": {"origin_choice": 2, "cell": {"a": 3.237, "c": 10.495}, "sites": [["V", "2c", 0.25, 0.25, 0.0676], ["V", "2c", 0.25, 0.25, 0.8073], ["Te", "2c", 0.25, 0.25, 0.3388]], "relaxed_in": "r²SCAN+rVV10", "starting_structure": "a guess, made by putting other elements into a structure that a learned potential had relaxed, and scaling its cell"}, "values": {"log_moment_slope_with_log_volume": 4.07, "hydrostatic_bulk_modulus_GPa": 54.6}, "ground_state": {"method": "r²SCAN+rVV10", "program": "dft", "energy_above_hull_meV_per_atom": 221, "magnetic_order": "antiferromagnetic", "kind_of_order_is_decided_in_this_method": false}, "notes_on_the_results": {"notes": ["With 2% less and more volume (steps of 0.02 in ln V), and the shape and atoms relaxed, in the same magnetic order, the pressure changes by +1.22 and −0.96 GPa, which is a bulk modulus of 54.6 GPa. Each 1% of volume changes a by 0.18% and c by 0.64%.", "The integral of the spin density's size, which is 0.59 μB per atom, changes by −8.60% when squeezed and by +7.67% when stretched, so d ln m/d ln V is 4.07.", "The remaining notes are on the crystal's structure and ground state.", "The magnetic order is undecided, since the lowest states are too close to rank with confidence."]}, "run_times": {"this_property": ["r²SCAN+rVV10 relaxation in a fixed cell, 5 runs (12 atoms, 484 k-points, spin-polarised): from 17 s (2 steps) to 60 s (5 steps) on 16 vCPUs (AMD EPYC), summing to 2.8 min."]}}